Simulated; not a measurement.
{"formula": "LaAu2", "space_group": "P6/mmm", "property": "Bader charges", "method": {"name": "r²SCAN, with Bader's analysis of the density", "program": "our DFT code", "known_error": "In our tests on over 100 crystals, our DFT code's and VASP's mean charges of an element differed by 0.01 e in the median, and by about 0.3 e at most, in perchlorates, where our DFT code's match a calculation with all the electrons."}, "notes": ["A Bader charge is not an oxidation state: in a salt it's usually smaller, and in an alloy it also counts how the atoms share the space.", "Our own script averages the atoms' charges, and gives any maximum of the density on a bond between two like atoms of a non-metal or metalloid to those atoms.", "Electrons between the atoms, as in an electride, count as an atom's unless the density has a maximum there.", "The values leave out spin–orbit coupling."], "values": {"mean_charges_e": {"La": 1.67, "Au": -0.84}, "mean_basin_volumes_Å3": {"La": 21.7, "Au": 25.6}}, "structure": {"cell": {"a": 4.757, "c": 3.721}, "sites": [["La", "1a", 0, 0, 0], ["Au", "2d", "1/3", "2/3", 0.5]], "relaxed_in": "r²SCAN", "starting_structure": "a calculated one from the Alexandria database"}, "ground_state": {"method": "r²SCAN", "program": "our DFT code", "energy_above_hull_meV_per_atom": 0, "magnetic_order": "none"}, "run_times": {"this_property": ["Our DFT code, r²SCAN single point with Bader charges (3 atoms, 3,528 k-points): 15 s on 4 vCPUs (AMD EPYC)."]}}